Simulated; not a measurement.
{"material": "amorphous Al₂SiO₅", "defect": "Zn in place of Al", "method": "These results are calculated by density functional theory, in the hybrid HSE06 unless a key names another functional. The film is modelled by 6 periodic cells, with no surface, which were chosen from 8 for a low energy, a wide gap and few dangling bonds. First the learned potential PET-MAD-S 1.6 quenched them from the melt at about 70 K/ps, with springs to keep hot anions from pairing. r²SCAN then aged each by keeping whichever of over 100 local disturbances lowered it, and r²SCAN+rVV10 relaxed it to zero stress. Plain r²SCAN then relaxed its atoms once more. Each site is a random Al atom of a cell. The film only relaxes about the defect, and isn't melted or annealed with it, so an impurity that was there during growth may be bonded otherwise. Our plane-wave PAW DFT code relaxed each charge at fixed volume and spin, first in r²SCAN (500 eV) from distorted starts and from the neighbouring charges' structures, and then in HSE06 (450 eV) from the best of those, at the k-point (¼, ¼, ¼), with Γ too for the band edges. Spin–orbit coupling and zero-point motion are left out. Charged cells have Kumagai and Oba's correction, and vertical levels that of Gake et al., both in our own code, with the film's dielectric constants from perturbation theory in r²SCAN, at Γ in one to three of its cells.", "known_error": "In our tests, mostly on vacancies, H and main-group guests in oxides and nitrides, a site's thermodynamic level in HSE06 moved by 0.05 eV in VASP at the same structures (root mean square), by 0.2 in a cell four times as large, and by 0.2 with 60% more starts, which moved a mean of six sites by 0.1. Most hardly moved, and a few by 1 eV or more. Those starts moved HSE06's vertical levels by 0.4 eV, and formation energies in both HSE06 and r²SCAN by 0.2, apart from two sites in Si₃N₄. Where we compared them, HSE06's gaps of such cells lay from about 1.5 eV under measured ones (SiO₂ and AlN) to about 1 over (Nb₂O₅), so whether a level near an edge is in a real film's gap isn't settled.", "check_against_measurements": "In HSE06, eleven vertical levels in amorphous oxides were 0.9 eV from measured absorption, photoemission and detrapping energies (root mean square), which misses our bar of 0.6, though an absorption also has the attraction that these leave out. The error in a change was 1.2 eV, against 2.1 for predicting none. HSE06's thermodynamic levels in two silicate glasses failed against redox potentials in melts: under 80% of pairs were in order, and changes were worse than predicting none. A melt compensates each charge and these cells don't, and the errors follow the defect's charge, by about 1 eV for each unit.", "warnings": ["Some of these results are doubtful; see the notes after them."], "definitions": "A level is the Fermi level at which two relaxed charges are equal in energy, whatever barrier lies between them. A vertical level keeps the atoms of its first charge, and has no attraction between electron and hole. Each method's edges are its own highest filled and lowest empty levels of the same cell with nothing added. They can be tail states, and they and the film's own traps can lie on the miscoordinated atoms that a fast quench leaves. U is the level at which a charge gains an electron less that at which it loses one. It is given only at sites where every carrier is on or beside the defect, and the spin on the Zn changes in both steps with no bond between anions made or broken, so its mean needn't be the difference of the mean levels. A carrier counts as spread if under about half of it lies in a sphere of 15 atoms' volume. So small a cell can't hold a shallow, hydrogen-like state. A state with no unpaired electron is spin-restricted. Each method has its own state of each charge, which is the lowest that it found, except that one with a spread carrier has to be 0.7 eV lower to count, and one with a carrier trapped elsewhere 0.5 eV. Charges that weren't tried can be lower, as the film itself can trap further carriers. A bond is any contact within 0.45 Å of the covalent radii's sum that no third atom bridges at over 80°. Formation energies have the Fermi level at the method's own valence edge, and exchange atoms with hcp Zn and fcc Al. They leave out what the glass itself gained, where undoing the defect shows a gain. If the Zn held all the change, its formal valence would be the charge plus 3. An atom's spin or share is that in its Voronoi cell.", "charges_tried": ["0", "−1"], "site": "2 of 6", "place_angstrom": [6.53, 9.28, 9.59], "bonds_of_the_Al_that_was_there_in_r2scan": "O at 1.74, O at 1.76, O at 1.78, O at 1.81 Å", "the_host_cells_atoms_by_number_of_bonds_in_r2scan": {"Al": {"4": 16, "5": 11, "6": 1}, "O": {"2": 30, "3": 38, "4": 2}, "Si": {"4": 13, "5": 1}}, "structure_before_relaxing_made_from_the_r2scan_host": {"lattice_angstrom": [[11.079, -0.088, 0.298], [-0.092, 10.997, 0.283], [0.301, 0.283, 11.0]], "positions_angstrom": {"Al1": [8.32, 9.48, 2.45], "Al2": [10.05, 2.22, 4.57], "Al3": [3.9, 4.94, 5.6], "Al4": [10.62, 6.99, 7.63], "Al5": [1.14, 9.15, 8.44], "Al6": [11.02, 3.93, 8.86], "Al7": [6.73, 7.76, 1.26], "Al8": [3.5, 9.99, 9.4], "Al9": [7.45, 3.25, 11.13], "Al10": [9.58, 10.1, 8.43], "Al11": [2.56, 9.08, 6.22], "Al12": [9.04, 7.84, 9.87], "Al13": [9.25, 2.22, 7.67], "Al14": [9.83, 6.77, 1.88], "Al15": [8.51, 3.86, 2.86], "Al16": [9.54, 1.32, 1.43], "Al17": [9.08, 5.54, 4.96], "Al18": [2.67, 10.23, 3.21], "Al19": [0.98, 4.23, 3.86], "Al20": [1.66, 1.98, 1.41], "Al21": [7.14, 1.62, 5.82], "Al22": [8.64, 0.31, 10.36], "Al23": [6.57, 4.61, 5.22], "Al24": [4.54, 7.04, 9.1], "Al25": [0.09, 7.11, 4.33], "Al26": [6.05, 2.32, 2.96], "Al27": [8.04, 5.15, 8.1], "O28": [1.95, 9.27, 10.18], "O29": [0.46, 5.68, 8.0], "O30": [9.19, 2.15, 3.0], "O31": [6.58, 2.79, 4.61], "O32": [3.12, 4.11, 4.31], "O33": [7.68, 5.02, 3.88], "O34": [10.85, 0.31, 4.79], "O35": [7.87, 5.13, 6.3], "O36": [8.77, 2.04, 11.02], "O37": [8.8, 9.84, 4.04], "O38": [9.01, 0.75, 8.56], "O39": [4.33, 9.93, 3.52], "O40": [2.69, 5.3, 6.7], "O41": [7.09, 3.27, 1.89], "O42": [9.29, 3.86, 8.23], "O43": [2.78, 7.23, 0.8], "O44": [4.39, 2.6, 2.6], "O45": [6.68, 2.18, 7.42], "O46": [2.12, 1.47, 8.75], "O47": [9.19, 9.67, 6.52], "O48": [2.08, 0.93, 2.95], "O49": [10.76, 4.17, 10.54], "O50": [5.41, 6.93, 7.6], "O51": [6.47, 0.67, 2.85], "O52": [2.1, 10.29, 4.94], "O53": [2.97, 2.56, 10.99], "O54": [4.42, 0.45, 9.49], "O55": [5.19, 3.97, 6.36], "O56": [4.92, 6.14, 10.51], "O57": [1.19, 8.13, 6.9], "O58": [0.13, 1.49, 0.96], "O59": [1.9, 1.23, 6.1], "O60": [2.02, 9.55, 1.78], "O61": [4.74, 0.02, 0.97], "O62": [0.26, 10.78, 8.01], "O63": [2.81, 6.72, 8.91], "O64": [0.75, 2.51, 4.41], "O65": [9.88, 6.75, 10.98], "O66": [11.14, 8.75, 4.73], "O67": [10.19, 6.49, 6.04], "O68": [4.82, 8.81, 9.49], "O69": [8.16, 4.76, 10.61], "O70": [8.91, 10.67, 1.36], "O71": [9.78, 6.63, 3.64], "O72": [10.52, 8.4, 8.78], "O73": [4.28, 3.05, 8.61], "O74": [5.27, 7.12, 1.75], "O75": [6.09, 2.35, 10.58], "O76": [10.08, 4.07, 4.4], "O77": [3.99, 8.23, 5.79], "O78": [9.46, 4.86, 1.74], "O79": [6.57, 9.38, 2.09], "O80": [3.86, 5.07, 1.9], "O81": [1.8, 3.55, 2.3], "O82": [0.22, 7.73, 1.23], "O83": [6.73, 8.28, 5.76], "O84": [7.4, 9.39, 8.09], "O85": [1.94, 4.03, 8.9], "O86": [8.38, 7.82, 1.85], "O87": [5.28, 6.05, 5.12], "O88": [7.28, 7.98, 10.51], "O89": [6.83, 10.92, 5.97], "O90": [6.76, 10.86, 10.44], "O91": [8.91, 6.65, 8.48], "O92": [9.09, 9.67, 10.1], "O93": [6.51, 4.49, 8.61], "O94": [1.26, 5.91, 4.01], "O95": [2.74, 9.84, 7.84], "O96": [8.93, 1.95, 5.95], "O97": [11.11, 2.34, 7.89], "Si98": [5.34, 7.43, 6.08], "Si99": [1.15, 1.21, 7.51], "Si100": [1.43, 0.9, 4.54], "Si101": [9.64, 5.13, 11.1], "Si102": [5.55, 0.85, 10.54], "Si103": [7.43, 9.55, 6.48], "Si104": [10.03, 9.82, 5.03], "Si105": [1.62, 8.35, 0.8], "Si106": [2.1, 5.53, 8.14], "Si107": [5.66, 3.39, 7.85], "Si108": [2.92, 2.74, 9.41], "Si109": [3.39, 3.83, 2.73], "Si110": [5.46, 10.49, 2.56], "Si111": [4.12, 6.33, 0.95], "Zn112": [6.53, 9.28, 9.59]}}, "gap_in_hse06_ev": 5.74, "gap_in_r2scan_ev": 4.62, "levels": [{"charges": "0/−1", "above_valence_edge_in_hse06_ev": 1.2, "below_conduction_edge_in_hse06_ev": 4.54, "above_valence_edge_in_r2scan_ev": 0.5, "notes_on_hse06": ["Here a carrier lies mainly on the film's atoms beyond the defect's first neighbours at charge 0, in a trap that the film has anyway or that the defect made."]}], "states_in_hse06": [{"charge": "0", "unpaired_electrons": 1, "carriers": "some trapped elsewhere in the film", "lowest_of_the_charges_tried_at_fermi_levels": "below 1.20 eV", "formation_energy_in_r2scan_ev": 5.4, "bonds_of_the_added_Zn": "O at 1.89, O at 1.92, O at 1.94, O at 1.98 Å", "atoms_with_most_spin": [{"atom": "O94", "spin": 0.57, "from_the_added_atom_angstrom": 7.9, "bonds": "Al at 1.78, Al at 1.79 Å"}, {"atom": "O71", "spin": 0.41, "from_the_added_atom_angstrom": 6.9, "bonds": "Al at 1.80, Al at 1.89, Al at 1.92 Å"}], "other_minima": [{"uncorrected_energy_over_this_in_hse06_ev": 0.53, "unpaired_electrons": 1}], "unpaired_electrons_tried_in_either_method": [1], "starts": {"HSE06": 3, "r²SCAN": 10}, "largest_force_ev_per_angstrom": 0.019, "relaxed_positions_of_atoms_that_moved_over_0.15_angstrom": {"Al5": [0.96, 9.43, 8.82], "Al7": [6.88, 7.69, 1.32], "Al10": [9.34, 10.22, 8.33], "Al11": [2.42, 8.96, 6.21], "Al13": [8.94, 2.28, 7.65], "Al14": [9.99, 6.76, 1.9], "Al25": [0.18, 7.32, 4.68], "O28": [1.96, 9.48, 10.31], "O29": [0.45, 5.55, 7.89], "O32": [3.0, 4.33, 4.24], "O37": [8.63, 10.1, 4.04], "O43": [3.07, 7.58, 0.82], "O44": [4.36, 2.81, 2.6], "O45": [6.83, 2.29, 7.38], "O57": [1.07, 7.82, 6.22], "O60": [1.9, 9.63, 1.91], "O62": [0.1, 10.84, 8.04], "O66": [10.92, 8.85, 4.43], "O67": [10.0, 6.58, 6.07], "O68": [4.66, 8.74, 9.33], "O71": [10.12, 6.48, 3.67], "O72": [10.78, 8.21, 8.81], "O74": [5.49, 6.88, 1.79], "O76": [10.18, 4.04, 4.55], "O80": [3.58, 5.23, 1.79], "O82": [0.4, 7.62, 1.15], "O84": [7.63, 9.44, 8.07], "O86": [8.52, 7.8, 2.06], "O88": [7.51, 7.93, 10.62], "O92": [9.32, 9.7, 10.03], "O94": [1.07, 5.97, 3.92], "O95": [2.46, 9.65, 7.87], "Si104": [9.93, 9.95, 4.93], "Si105": [1.72, 8.45, 0.87], "Si109": [3.3, 3.98, 2.66]}}, {"charge": "−1", "unpaired_electrons": 0, "lowest_of_the_charges_tried_at_fermi_levels": "above 1.20 eV", "formation_energy_in_r2scan_ev": 5.91, "correction_included_in_hse06_ev": 0.24, "bonds_of_the_added_Zn": "O at 1.90, O at 1.93, O at 1.95, O at 1.98 Å", "unpaired_electrons_tried_in_either_method": [0], "starts": {"HSE06": 1, "r²SCAN": 8}, "largest_force_ev_per_angstrom": 0.032, "relaxed_positions_of_atoms_that_moved_over_0.15_angstrom": {"O68": [4.63, 8.76, 9.51], "O84": [7.71, 9.38, 8.08]}}], "notes_on_the_results": {"warnings": ["HSE06 often shares a hole between two O in silica, as at five of our six sites of Al there, where spin resonance finds it on one."]}}